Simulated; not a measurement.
{"formula": "C5H3N3OS", "space_group": "C2/c", "property": "orbital make-up of the electronic states", "method": {"name": "r²SCAN+rVV10, with Löwdin's projections of the states", "program": "our DFT code", "known_error": "In our tests on 61 crystals, our DFT code and VASP agreed within 0.05 eV on a centre and 1 point on a share nine times in ten, but another choice of orbitals often changes a share by 10 to 60% of itself, and typically moves a centre by 0.1 eV, or by 0.3 for an early metal's d and 0.7 for a metal's p."}, "notes": ["Our DFT code projects the states on free atoms' orbitals, made orthogonal by Löwdin's method, and our own script averages over energy, so counts and shares are approximate.", "A shell's centre is the mean energy of the middle 80% of its filled states, over all its element's atoms, and its marks are the means around their 10% and 90% points. Its count includes its share of the bonds, so a formally empty shell has one too.", "What a shell has below the lowest energy that is counted, as in the 2s bands of N, O and F, is left out, so its count can be short.", "Energies are from the valence-band top, and states are counted down to −12 eV. A shell may have gaps between its marks, so its centre is a mean and needn't be a level. Weight in a distant band can pull a mark far out, and the centre too.", "The shares of the highest filled and the lowest empty state are means over any states that are degenerate with them. Those within 0.3 eV can differ, since a flatter band nearby can outweigh that state.", "The rest of the states lies in shells that aren't named, such as most elements' outer s, or in no orbital, as between the atoms.", "The remaining notes are on the crystal's structure and ground state.", "In a crystal of molecules, the gap in r²SCAN+rVV10 was typically 35 to 45% narrower than by G₀W₀ in our tests."], "structure": {"cell": {"a": 12.229, "b": 6.141, "c": 16.308, "beta": 95.8}, "sites": [["C", "8f", 0.1239, 0.1042, 0.0033], ["C", "8f", 0.1329, 0.0318, 0.9199], ["C", "8f", 0.1375, 0.0055, 0.27], ["C", "8f", 0.1477, 0.1811, 0.3961], ["C", "8f", 0.1499, 0.2018, 0.3106], ["H", "8f", 0.1353, 0.0244, 0.7045], ["H", "8f", 0.1564, 0.3148, 0.4395], ["H", "8f", 0.16, 0.3543, 0.2794], ["O", "8f", 0.1304, 0.0138, 0.5636], ["N", "8f", 0.0965, 0.4899, 0.1386], ["N", "8f", 0.1013, 0.4072, 0.0776], ["N", "8f", 0.1054, 0.334, 0.0072], ["S", "8f", 0.1232, 0.2046, 0.836]], "relaxed_in": "r²SCAN+rVV10", "starting_structure": "a measured one from the Crystallography Open Database"}, "values": {"filled_shells": {"C 2p": {"electrons_per_atom": 2.6, "centre_eV": -4.55, "lower_mark_eV": -8.8, "upper_mark_eV": -0.6}, "H 1s": {"electrons_per_atom": 0.7, "centre_eV": -5.94, "lower_mark_eV": -8.9, "upper_mark_eV": -3.7}, "O 2p": {"electrons_per_atom": 4.6, "centre_eV": -3.42, "lower_mark_eV": -6.6, "upper_mark_eV": -1.0}, "N 2p": {"electrons_per_atom": 2.9, "centre_eV": -5.47, "lower_mark_eV": -8.3, "upper_mark_eV": -1.5}, "S 3p": {"electrons_per_atom": 3.7, "centre_eV": -3.17, "lower_mark_eV": -7.2, "upper_mark_eV": -0.7}}, "shares_within_0.3_eV_of_the_valence_band_top_percent": {"C 2p": 83, "O 2p": 7, "N 2p": 6, "S 3p": 2, "the rest": 1}, "shares_within_0.3_eV_of_the_conduction_band_bottom_percent": {"C 2p": 52, "N 2p": 22, "O 2p": 13, "S 3p": 10, "the rest": 4}, "shares_of_the_highest_filled_state_percent": {"C 2p": 86, "O 2p": 8, "N 2p": 5, "the rest": 1}, "shares_of_the_lowest_empty_state_percent": {"C 2p": 53, "N 2p": 21, "S 3p": 11, "O 2p": 10, "the rest": 4}}, "ground_state": {"method": "r²SCAN+rVV10", "program": "our DFT code", "energy_above_hull_meV_per_atom": 389, "magnetic_order": "none"}, "notes_on_the_results": {"notes": ["The remaining notes are on the crystal's structure and ground state.", "Its volume ends 5% smaller than in the measured structure from which it began. The calculation leaves out thermal and zero-point expansion."]}, "run_times": {"this_property": ["Our DFT code, r²SCAN+rVV10 single point with density of states (52 atoms, 75 k-points, 400-point k-mesh for the density of states): 93 s on 16 vCPUs (AMD EPYC)."]}}